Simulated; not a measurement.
{"formula": "CsCu2I3", "space_group": "Cmcm", "property": "relaxed structure and ground state", "method": {"name": "vdW-DF3-opt2", "program": "VASP 6.6.1", "in_general": "The crystal is relaxed with density functional theory in VASP, a plane-wave PAW code, using vdW-DF3-opt2, a nonlocal van der Waals functional, with spin. DFT starts from a learned potential's guess (PET-MAD or PET-OMat) where that lies near the starting structure, and from the starting structure too where the guess goes far. A few collinear magnetic orders are tried wherever a moment survives, and the relaxation keeps the starting symmetry unless such an order lowers it. All this is at 0 K, for perfectly ordered crystals, without zero-point energy, spin–orbit coupling or a Hubbard U. VASP gives the energies, forces and stresses, and our own optimiser moves the atoms and the cell, with the stress corrected for the finite cutoff.", "caveats": ["Spin–orbit coupling, which is left out, may narrow this gap. In our tests on 207 iodides, pooled over methods from PBE and r²SCAN to hybrids and G₀W₀, it took 0.2 eV off the gap in the median, and up to 0.5."]}, "structure": {"cell": {"a": 10.006, "b": 13.031, "c": 6.219}, "sites": [["Cs", "4c", 0, 0.1616, 0.25], ["Cu", "8e", 0.3686, 0, 0], ["I", "4c", 0, 0.6313, 0.25], ["I", "8g", 0.2203, 0.8828, 0.25]], "relaxed_in": "vdW-DF3-opt2", "starting_structure": "a measured one from the Crystallography Open Database", "before_relaxation": {"space_group": "Cmcm", "cell": {"a": 10.548, "b": 13.172, "c": 6.097}, "sites": [["Cs", "4c", 0, 0.1722, 0.25], ["Cu", "8e", 0.351, 0, 0], ["I", "4c", 0, 0.6204, 0.25], ["I", "8g", 0.217, 0.881, 0.25]]}}, "values": {"volume_Å3_per_atom": 33.78, "density_g_per_cm3": 5.25, "formation_energy_eV_per_atom": -0.63, "band_gap_eV": 1.8, "least_direct_gap_eV": 1.8, "magnetic_order": "none"}, "measured": ["Measured at an unlisted temperature: a = 10.548 Å, b = 13.172 Å and c = 6.097 Å (Jiang et al., RSC Advances, 2023; COD 7246302). The relaxed volume is 4.3% smaller. In the measured cell, the relaxed fractional coordinates put every atom within 0.19 Å of its measured place."], "notes_on_the_results": {"notes": ["Relaxed CsCu₂I₃: space group Cmcm, 12 atoms in the primitive cell, 33.78 Å³ per atom, 5.25 g/cm³", "Neighbours: Cs has 10 I at 3.86 to 4.25 Å [2 more I at 5.02 Å]. Cu has 3 Cu (1 at 2.63 and 2 at 3.11 Å) and 4 I (2 at 2.64 and 2 at 2.66 Å) [CuI₄ tetrahedron, angles 104 to 121°]. I1 has 4 Cu at 2.66 Å and 2 Cs at 4.12 Å. I2 has 2 Cu at 2.64 Å (72° apart) and 4 Cs (2 at 3.86, 1 at 4.02 and 1 at 4.25 Å).", "DFT ends in this structure both from the starting structure and from a learned potential's guess.", "Formation energy: −0.630 eV per atom, from bcc Cs (space group Im-3m), fcc Cu (space group Fm-3m) and solid I₂ (space group Cmce).", "Magnetism: no moments survive from a start with parallel spins.", "Band gap (vdW-DF3-opt2): 1.80 eV, direct, at Γ. Spin–orbit coupling, which is left out, may narrow this gap. In our tests on 207 iodides, pooled over methods from PBE and r²SCAN to hybrids and G₀W₀, it took 0.2 eV off the gap in the median, and up to 0.5."]}, "run_times": {"this_calculation": ["VASP, vdW-DF3-opt2 single point, 3 runs (12 atoms): from 78 s (16 k-points, spin-polarised, light settings) to 1.7 min (54 k-points) on 16 vCPUs, summing to 4.4 min.", "The learned potential PET-OMat, finite-difference Hessian to precondition DFT's relaxation, 2 runs (12 atoms): 8 to 9 s each on 4 vCPUs (Intel Xeon).", "VASP, vdW-DF3-opt2 relaxation, 2 runs (12 atoms): 4.0 min (16 k-points, 5 steps) and 8.2 min (8 k-points, 9 steps) on 16 vCPUs (AMD EPYC).", "VASP, vdW-DF3-opt2 single point with band energies (12 atoms, 24 k-points, bands at 37 k-points): 1.8 min on 16 vCPUs (AMD EPYC).", "Together these used 4.9 vCPU-hours."]}}